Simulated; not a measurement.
{"formula": "Ca2Pd3ZnSn4", "space_group": "P-4m2", "property": "Mössbauer parameters", "of": {"nucleus": "119Sn"}, "method": {"name": "r²SCAN", "program": "dft", "known_error": "In our tests its isomer shifts missed 27 measured ones by 0.12 mm/s on average, and its splittings were typically a quarter off, and too large for tin(II)."}, "notes": ["The parameters are for atoms at rest. Velocities are for the γ ray of 23.87 keV. The splitting has the sign of eQVzz, for the excited level's tabulated quadrupole moment Q of −132 mb (Stone, IAEA, INDC(NDS)-0833, 2021). A site's number counts its element's sites in the structure's order.", "The isomer shift is against CaSnO₃ or SnO₂, from the density at the nucleus by a straight line that is fitted to the measured shifts of 27 sites. How well it ranks similar crystals hasn't been tested.", "Spin–orbit coupling is left out, which can move the gradients at and beside Sn. In our tests it moved some heavy elements' by next to nothing, and Bi's in Bi₂Se₃ by over half."], "values": {"sites": {"Sn1": {"isomer_shift_mm_per_s": 1.8, "quadrupole_splitting_mm_per_s": 0.83, "Vzz_1e21_V_per_m2": -10.0, "asymmetry": 0, "Vzz_axis": "along c"}, "Sn2": {"isomer_shift_mm_per_s": 1.81, "quadrupole_splitting_mm_per_s": 0.81, "Vzz_1e21_V_per_m2": -9.81, "asymmetry": 0, "Vzz_axis": "along c"}, "Sn3": {"isomer_shift_mm_per_s": 1.82, "quadrupole_splitting_mm_per_s": 0.06, "Vzz_1e21_V_per_m2": -0.68, "asymmetry": 0.22, "Vzz_axis": "along c (towards a neighbouring Pd)"}}, "mean_isomer_shift_mm_per_s": 1.81}, "structure": {"cell": {"a": 4.45, "c": 11.272}, "sites": [["Ca", "2g", 0, 0.5, 0.2445], ["Pd", "1a", 0, 0, 0], ["Pd", "2g", 0, 0.5, 0.6341], ["Zn", "1b", 0.5, 0.5, 0], ["Sn", "1c", 0.5, 0.5, 0.5], ["Sn", "1d", 0, 0, 0.5], ["Sn", "2g", 0, 0.5, 0.866]], "relaxed_in": "r²SCAN", "starting_structure": "a calculated one from the Alexandria database"}, "ground_state": {"method": "r²SCAN", "program": "dft", "energy_above_hull_meV_per_atom": 59, "magnetic_order": "none"}, "notes_on_the_results": {"notes": ["At Sn3, a coarser mesh of k-points changes the quadrupole splitting by 0.01 mm/s.", "By Löwdin's projections, Sn1's valence shell holds 1.39 s and 2.81 p electrons, of which the p orbital along the axis of Vzz holds 1.09 electrons, and the two across it 0.86 each on average; Sn2's valence shell holds 1.40 s and 2.81 p electrons, of which the p orbital along the axis of Vzz holds 1.09 electrons, and the two across it 0.86 each on average; Sn3's valence shell holds 1.50 s and 3.28 p electrons, of which the p orbital along the axis of Vzz holds 1.05 electrons, and the two across it 1.11 each on average. These counts move charge from anions to cations, so they compare only between sites with like neighbours, and to about 0.03 electron. In our tests such counts followed large changes of a gradient, but not always those of about 10%. In a few test crystals an s electron was worth about +3.6 mm/s of shift, and a p electron −0.4."]}, "run_times": {"this_property": ["r²SCAN single point with electric field gradients (10 atoms, 1,690 k-points): 39 s on 16 vCPUs (Intel Xeon).", "r²SCAN single point with electric field gradients (10 atoms, 784 k-points): 2.1 min on 4 vCPUs (Intel Xeon).", "r²SCAN single point (10 atoms, 384 k-points): 88 s on 4 vCPUs (Intel Xeon).", "Together these used 25 vCPU-minutes."]}}